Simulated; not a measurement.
{"formula": "RbPaTiO5", "space_group": "C2/c", "property": "effective masses", "method": {"name": "r²SCAN without spin–orbit coupling or phonons, as the bare bands' conductivity masses, averaged over each edge's carriers at 300 K", "program": "The DFT code and BoltzTraP2 26.3.1"}, "notes": ["A carrier's mass is the harmonic mean over directions.", "The distance to the next band is the least at one k-point, among the states within 0.1 eV of the edge.", "A density-of-states mass gives the effective density of states at 300 K, and can lie under the conductivity mass where a band isn't parabolic.", "Values are capped at 50 mₑ. A heavier mass is only rough, and the interpolation's noise can make it far too light.", "In reality an actinide's 5f bands are much changed by spin–orbit coupling and by correlation, which are left out, so the figures for any edge that is made of them are only a rough guide.", "Coordinates of k are in the reciprocal axes of the conventional cell.", "The remaining notes are on the crystal's structure and ground state.", "Few compounds of Pa have been made, so a missing competing phase is likelier than usual.", "Where empty 5f levels set the gap, that in r²SCAN can be far narrower than a hybrid functional's, and we haven't tested it against measurement.", "With spin–orbit coupling a gap in r²SCAN is usually too narrow, so it needn't be nearer the real one than the gap without."], "caution": "Some of these results are doubtful; see the notes after them.", "structure": {"cell": {"a": 7.575, "b": 10.021, "c": 8.102, "beta": 115.34}, "sites": [["Rb", "4e", 0, 0.3333, 0.25], ["Pa", "4a", 0, 0, 0], ["Ti", "4e", 0, 0.6895, 0.25], ["O", "4e", 0, 0.0612, 0.25], ["O", "8f", 0.0828, 0.2027, 0.6134], ["O", "8f", 0.1965, 0.4213, 0.8935]], "relaxed_in": "r²SCAN", "starting_structure": "a calculated one from the Alexandria database"}, "values": {"electron_mass_mₑ": "over 50", "electron_masses_by_direction_mₑ": {"at 9° from c": "over 50", "at 9° from the normal to the bc plane": "over 50", "along b": "over 50"}, "electron_density_of_states_mass_mₑ": 33, "effective_density_of_conduction_states_at_300_K_per_cm3": 4.8e+21, "conduction_bottom_at": "zone-boundary point k = (0, 1, 0)", "distance_to_the_next_conduction_band_eV": 0.0, "hole_mass_mₑ": 2.4, "hole_masses_by_direction_mₑ": {"at 6° from c": 1.2, "along b": 3.1, "at 6° from the normal to the bc plane": 13}, "hole_density_of_states_mass_mₑ": 3.2, "effective_density_of_valence_states_at_300_K_per_cm3": 1.4e+20, "valence_top_at": "zone-boundary point k = (0, 1, 0)", "distance_to_the_next_valence_band_eV": 0.26}, "ground_state": {"method": "r²SCAN", "program": "dft", "energy_above_hull_meV_per_atom": 35, "magnetic_order": "none"}, "notes_on_the_results": {"notes": ["Electrons, whose edge lies at the zone-boundary point k = (0, 1, 0): 68 mₑ at 9° from c, 110 at 9° from the normal to the bc plane and 140 along b, with a harmonic mean of 97. Their density-of-states mass, with all bands and valleys, is 33.3 mₑ. At the edge's own wavevector, the next band lies 0.02 eV higher. Among the states within 0.1 eV of the edge, that vertical distance falls to zero."], "on_the_method": {"known_error": "We have no test on bands as narrow as its electrons', whose masses depend strongly on the functional, and whose real carriers often hop as small polarons."}}, "run_times": {"this_property": ["r²SCAN single point with band energies, 5 runs (16 atoms, 36 k-points): from 6 s (bands at 60 k-points) to 28 s (bands at 294 k-points) on 16 vCPUs, summing to 73 s.", "BoltzTraP2, band interpolation and Boltzmann transport (16 atoms, 11 bands, 581 irreducible k-points): 8 s on 4 vCPUs (AMD EPYC).", "Together these used 20 vCPU-minutes."]}}